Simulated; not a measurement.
{"formula": "Sr2Rh5Zn5", "space_group": "Pmmm", "property": "relaxed structure and formation energy", "method": {"name": "r²SCAN", "program": "dft", "known_error": "On alloys and other crystals with few anions or none in our tests, it missed measured formation enthalpies by 0.05 eV per atom and volumes by 1.5% on average. Its competing phases and elements may have used any of our builds. Put on one zero, their energies agreed within 0.13 meV per atom in nine of ten, but about one magnetic run in fifty ended in another state."}, "notes": ["A learned potential took the relaxation's first steps, and DFT finished it. No distortion of lower symmetry was looked for, except any that an order of spins or orbitals brings, so the crystal may be unstable against one.", "The hull is built from a list of measured and predicted phases of these elements, in the same method. Most of those were relaxed by a learned potential and then loosely by DFT, which in a few left the potential's cell as it was.", "In our tests the cohesive energies of 22 transition metals missed by 0.4 eV per atom on average, and a compound carries its elements' errors in proportion.", "The states at the Fermi level are averaged over about 0.1 eV.", "A label such as Sr1 counts that element's sites, in the structure's order.", "The formation energy is relative to fcc Sr (ferromagnetic in r²SCAN, unlike the real metal; the moments lower that metal by about 8 meV per Sr atom), fcc Rh and hcp Zn.", "Our list of phases has no other structure of this formula, so none was compared."], "values": {"formation_energy_eV_per_atom": -0.435, "energy_above_hull_meV_per_atom": 4, "cohesive_energy_eV_per_atom": 3.61, "band_gap_eV": 0.0, "states_at_fermi_level_per_eV_per_atom": 0.41, "unenhanced_sommerfeld_coefficient_mJ_per_K2_per_mol_of_atoms": 0.97, "density_g_per_cm3": 8.09, "volume_Å3_per_atom": 17.38, "magnetic_order": "none", "dimensions_of_bonding": 3, "is_polar": false, "nearest_neighbours_Å": {"Rh–Zn": 2.52, "Zn–Zn": 2.59, "Sr–Zn": 3.01}, "neighbours": {"Sr1": "10 Zn (2 at 3.08, 4 at 3.25 and 4 at 3.44 Å), 8 Rh at 3.36 Å and 2 Sr at 4.00 Å", "Sr2": "6 Zn (2 at 3.01 and 4 at 3.21 Å) and 12 Rh (8 at 3.38 and 4 at 3.44 Å)", "Rh1": "4 Zn at 2.54 Å, 4 Rh at 2.75 Å and 4 Sr at 3.44 Å [icosahedron]", "Rh2": "5 Zn (2 at 2.52, 2 at 2.58 and 1 at 2.67 Å), 3 Rh (1 at 2.75, 1 at 2.76 and 1 at 2.85 Å) and 4 Sr (2 at 3.36 and 2 at 3.38 Å) [icosahedron]", "Zn1": "4 Zn at 2.59 Å, 4 Rh at 2.67 Å and 4 Sr at 3.44 Å [icosahedron]", "Zn2": "6 Rh (2 at 2.54 and 4 at 2.58 Å), 3 Sr (1 at 3.08 and 2 at 3.21 Å) and 3 Zn (1 at 3.13 and 2 at 3.15 Å)", "Zn3": "4 Rh at 2.52 Å, 4 Zn (2 at 2.59 and 2 at 3.15 Å) and 3 Sr (1 at 3.01 and 2 at 3.25 Å)"}, "lowest_mixture_of_other_formulas": [{"formula": "Sr3Rh4Zn4", "space_group": "I-43m", "share_of_atoms": 0.611, "formation_energy_eV_per_atom": -0.441, "structure_is_from": "OQMD"}, {"formula": "RhZn", "space_group": "Pm-3m", "share_of_atoms": 0.389, "formation_energy_eV_per_atom": -0.436, "structure_is_from": "the Materials Project"}], "energy_above_that_mixture_meV_per_atom": 4}, "structure": {"cell": {"a": 4.003, "b": 5.607, "c": 9.295}, "sites": [["Sr", "1a", 0, 0, 0], ["Sr", "1g", 0, 0.5, 0.5], ["Rh", "1d", 0.5, 0, 0.5], ["Rh", "4v", 0.5, 0.254, 0.2466], ["Zn", "1f", 0.5, 0.5, 0], ["Zn", "2q", 0, 0, 0.3317], ["Zn", "2r", 0, 0.5, 0.176]], "relaxed_in": "r²SCAN", "before_relaxation": {"source": "a guess, made by putting other elements into another crystal's structure, and relaxing or resizing it with learned potentials", "space_group": "Pmmm", "cell": {"a": 3.984, "b": 5.625, "c": 9.34}, "sites": [["Sr", "1a", 0, 0, 0], ["Sr", "1g", 0, 0.5, 0.5], ["Rh", "1d", 0.5, 0, 0.5], ["Rh", "4v", 0.5, 0.2484, 0.242], ["Zn", "1f", 0.5, 0.5, 0], ["Zn", "2q", 0, 0, 0.3323], ["Zn", "2r", 0, 0.5, 0.178]]}}, "notes_on_the_results": {"notes": ["The relaxed crystal is itself among the listed phases, one built by analogy with a form of Sr₂Rh₅Cu₅.", "No lower state came from starting with parallel spins."]}, "run_times": {"relaxation_and_ground_state": ["The learned potential PET-MAD, first guess at the structure, which DFT may not use (12 atoms): 12 s on 4 vCPUs (Intel Xeon).", "r²SCAN single point, 5 runs (12 atoms): from 11 s (150 k-points, light settings) to 36 s (420 k-points) on 4 vCPUs (AMD EPYC), summing to 1.7 min.", "r²SCAN relaxation, 2 runs (12 atoms): 12 s (180 k-points, 5 steps) and 25 s (420 k-points, 4 steps) on 16 vCPUs (AMD EPYC).", "r²SCAN single point with band energies (12 atoms, 210 k-points, bands at 197 k-points): 12 s on 16 vCPUs (Intel Xeon).", "Together these used 21 vCPU-minutes."]}}